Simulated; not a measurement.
{"formula": "La3Ir2Pd2Sn4", "space_group": "Immm", "property": "optical response and colour of a metal", "method": {"name": "r²SCAN", "program": "dft", "known_error": "In our tests on 21 metals, its reflectance near 633 nm missed the measured one by 4 percentage points in the median, but by 19 to 28 in copper, TiN and AuAl₂, and in an earlier test by 38 in VN."}, "notes": ["The spectrum is that of independent particles, without local fields or spin–orbit coupling. The free electrons' damping isn't calculated, but taken as 0.1 eV. The transitions between bands are smeared by 0.1 eV, and their lifetimes, which would smooth peaks and dips, are left out.", "A reflectance is a flat surface's at normal incidence, and the colour is that of its mirror reflection in daylight. They and ε are means over polarisations. The film is free-standing and has that mean ε, and the sunlight is AM1.5G. The sphere is far smaller than the wavelength, and a value for a range is a mean over photon energy. The dip is the lowest clear local minimum from 390 to 750 nm, and its place is only rough.", "r²SCAN misplaces the f levels of La, so the transitions from or to them are unreliable.", "The lowest plasmon is taken as the first energy at which ε₁ rises through zero with an ε₂ under 2, or under 5 if that zero is sharp. The strongest peak of energy loss can lie far higher. Over 8 eV ε₁ often grazes zero, so the plasmon can be many eV wide, and another zero could have counted. Its energy hasn't been tested against measurement."], "values": {"unscreened_plasma_energy_of_free_electrons_eV": 2.72, "least_unscreened_plasma_energy_over_polarisations_eV": 2.31, "polarisation_of_plasmon_and_onset": "along a", "lowest_plasmon_eV": 12.06, "interband_onset_eV": null, "reflectance_percent": {"450 nm": 42, "550 nm": 43, "633 nm": 45, "650 nm": 45}, "permittivity_at_633_nm": {"ε1": 3.5, "ε2": 15}, "dip_in_reflectance": {"wavelength_nm": 390, "reflectance_percent": 41}, "interband_ε2": {"0.5 eV": 39, "0.75 eV": 44, "1 eV": 29, "1.25 eV": 18, "1.5 eV": 17, "2 eV": 15, "3 eV": 12, "5 eV": 8.3}, "colour_CIELAB": {"L*": 72, "a*": 2, "b*": 2, "C*": 3}, "sunlight_absorbed_by_an_opaque_piece_percent": 50, "daylight_through_a_10_nm_film_percent": 33, "width_of_hyperbolic_range_eV": 0.0, "absorption_of_a_small_sphere_in_water_um2_per_um3": {"400 to 700 nm": 16, "700 to 1350 nm": 6.7}, "mean_interband_ε2_from_800_to_2500_nm": 29}, "structure": {"cell": {"a": 4.3, "b": 4.61, "c": 26.842}, "sites": [["La", "2a", 0, 0, 0], ["La", "4j", 0.5, 0, 0.3472], ["Ir", "4i", 0, 0, 0.2521], ["Pd", "4j", 0.5, 0, 0.0989], ["Sn", "4i", 0, 0, 0.4472], ["Sn", "4j", 0.5, 0, 0.1964]], "relaxed_in": "r²SCAN", "starting_structure": "a calculated one from the Open Quantum Materials Database"}, "ground_state": {"method": "r²SCAN", "program": "dft", "energy_above_hull_meV_per_atom": 63, "magnetic_order": "none"}, "notes_on_the_results": {"notes": ["The free electrons' plasma energy is 2.72 eV (3.3 along a, 2.3 along b and 2.4 along c). The plasmon is given for light polarised along a, where the crystal conducts best. That polarisation's ε₁ first rises through zero at 0.80 eV, but with an ε₂ of 20 that is too damped to count as a plasmon. The lowest zero that is sharp, or has little loss, is the plasmon at 12.06 eV.", "For light polarised along a, the ε₂ of the transitions between bands is already over 1 at 0.3 eV, the lowest energy that is looked at, so no onset is given. A clear window, in which it stays under 1 just above the plasmon, is looked for only where the plasmon lies under 5 eV.", "At 633 nm, depending on the polarisation, it reflects 44% along a, 50% along b and 42% along c, a contrast of 8 points.", "The absorption of a small sphere of it in water has no strong, clear peak between 0.5 and 5 eV, but rises to 58 μm² per μm³ by 5 eV. The sphere's plasmon needs ε₁ near −3.5 and a small ε₂.", "From 0.3 eV, the lowest energy that is looked at, to 1.80 eV, ε₁ is negative for one polarisation and positive for another, and that is the widest of several such stretches. But to count as hyperbolic it has to be larger in size than ε₂ in both, and no such range is 0.05 eV wide. Within that stretch it comes nearest at 1.28 eV, where ε is 8.6 + 15i along a, 8.6 + 22i along b and −17 + 18i along c."]}, "run_times": {"this_property": ["r²SCAN single point with independent-particle optics (11 atoms, 240 k-points, 213 bands, k·p interpolation between the k-points): 5.7 min on 4 vCPUs (Intel Xeon)."]}}